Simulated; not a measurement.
{"formula": "Mg2PdSi", "space_group": "P6_3/mmc", "property": "orbital make-up of the electronic states", "method": {"name": "r²SCAN, with Löwdin's projections of the states", "program": "our DFT code", "known_error": "In our tests on 61 crystals, our DFT code and VASP agreed within 0.05 eV on a centre and 1 point on a share nine times in ten, but another choice of orbitals often changes a share by 10 to 60% of itself, and typically moves a centre by 0.1 eV, or by 0.3 for an early metal's d and 0.7 for a metal's p."}, "notes": ["Our DFT code projects the states on free atoms' orbitals, made orthogonal by Löwdin's method, and our own script averages over energy, so counts and shares are approximate.", "A shell's centre is the mean energy of the middle 80% of its filled states, over all its element's atoms, and its marks are the means around their 10% and 90% points. Its count includes its share of the bonds, so a formally empty shell has one too.", "Energies are from the Fermi level, and states are counted down to −12 eV, or −17 for Si 3p. A shell may have gaps between its marks, so its centre is a mean and needn't be a level. Weight in a distant band can pull a mark far out, and the centre too.", "Densities of states are of both spins, and are converged to about 5%, except beside narrow peaks and in dips. Those at the Fermi level are averaged over about 0.1 eV, so beside a steep edge they take in its tail.", "The rest of the states lies in shells that aren't named, such as most elements' outer s, or in no orbital, as between the atoms. Most metals' empty p shells aren't projected on, so their neighbours' counts and shares take in part of that weight."], "values": {"filled_shells": {"Pd 4d": {"electrons_per_atom": 9.4, "centre_eV": -4.55, "lower_mark_eV": -5.8, "upper_mark_eV": -3.0}, "Si 3p": {"electrons_per_atom": 3.7, "centre_eV": -3.61, "lower_mark_eV": -6.3, "upper_mark_eV": -1.0}}, "states_at_the_fermi_level_per_eV_per_atom": 0.29, "mean_states_per_eV_per_atom_in_ranges_from_the_fermi_level": {"−1.5 to 0 eV": 0.22, "−0.3 to 0 eV": 0.21, "0 to 0.3 eV": 0.34, "0 to 1.5 eV": 0.28}, "shares_at_the_fermi_level_percent": {"Si 3p": 46, "Pd 4d": 15, "the rest": 39}, "states_at_the_fermi_level_per_eV_per_atom_of_its_element": {"Pd 4d": 0.17, "Si 3p": 0.53}}, "structure": {"cell": {"a": 4.286, "c": 8.607}, "sites": [["Mg", "4f", "1/3", "2/3", 0.586], ["Pd", "2c", "1/3", "2/3", 0.25], ["Si", "2b", 0, 0, 0.25]], "relaxed_in": "r²SCAN", "starting_structure": "a calculated one from the Alexandria database"}, "ground_state": {"method": "r²SCAN", "program": "our DFT code", "energy_above_hull_meV_per_atom": 39, "magnetic_order": "none"}, "notes_on_the_results": {"notes": ["Within 1.5 eV of the Fermi level the density of states, per eV and atom and averaged over about 0.1 eV, is highest (0.40) at the lower end of that range. Within 1.5 eV of the Fermi level it is lowest (0.15) at −0.65 eV."]}, "run_times": {"this_property": ["Our DFT code, r²SCAN single point with density of states (8 atoms, 400 k-points, 2,592-point k-mesh for the density of states): 26 s on 4 vCPUs (AMD EPYC)."]}}